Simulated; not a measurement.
{"formula": "Y5RhIn4", "space_group": "P4/mmm", "property": "magnetic moments under pressure", "method": {"name": "r²SCAN, from cells of slightly less and more volume with the shape and atoms relaxed, at 0 K", "program": "dft", "known_error": "In our tests of r²SCAN on three strongly magnetic metals, the net moment's fall with pressure was within 12% of the measured one in two of them, but three times too small in YFe₂, and in 29 crystals whose d ln m/d ln V was 1 or more, another meta-GGA found no magnetic order in half, and typically differed by a factor of two in the rest."}, "caution": "The crystal's structure or ground state is in some doubt; see the notes after the results.", "structure": {"cell": {"a": 3.471, "c": 20.889}, "sites": [["Y", "1a", 0, 0, 0], ["Y", "2g", 0, 0, 0.2092], ["Y", "2g", 0, 0, 0.4201], ["Rh", "1d", 0.5, 0.5, 0.5], ["In", "2h", 0.5, 0.5, 0.1044], ["In", "2h", 0.5, 0.5, 0.3124]], "relaxed_in": "r²SCAN", "starting_structure": "a calculated one from the Alexandria database"}, "values": {"log_moment_slope_with_log_volume": 0.93, "hydrostatic_bulk_modulus_GPa": 68.2}, "ground_state": {"method": "r²SCAN", "program": "dft", "energy_above_hull_meV_per_atom": 44, "magnetic_order": "ferrimagnetic", "kind_of_order_is_decided_in_this_method": false}, "notes_on_the_results": {"notes": ["With 2% less and more volume (steps of 0.02 in ln V), and the shape and atoms relaxed, in the same magnetic order, the pressure changes by +1.42 and −1.30 GPa, which is a bulk modulus of 68.2 GPa. Each 1% of volume changes a by 0.31% and c by 0.38%.", "The integral of the spin density's size, which is 0.11 μB per atom, changes by −1.74% when squeezed and by +1.97% when stretched, so d ln m/d ln V is 0.93. The net moment changes by −0.008 and +0.010 μB per formula unit.", "The remaining notes are on the crystal's structure and ground state.", "The magnetic order is undecided, since the lowest states are too close to rank with confidence. DFT often gives a metal weak moments that the real one lacks, so this one's may not be real."]}, "run_times": {"this_property": ["r²SCAN relaxation in a fixed cell, 7 runs (10 atoms, 392 k-points, spin-polarised): from 16 s (1 step) to 37 s (3 steps) on 16 vCPUs (AMD EPYC), summing to 3.0 min."]}}